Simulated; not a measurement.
{"formula": "PuRuB2", "space_group": "Pnma", "property": "surface energy and work function", "of": {"face": "(1 0 1)", "termination": "Ru, with 2 Pu at 0.15 Å beneath it as cut"}, "method": {"name": "r²SCAN on a slab", "program": "dft", "known_error": "In our r²SCAN tests on four faces of Fe and Ni, work functions were 0.25 to 1.0 eV too low, and Fe's mean surface energy matched measurement; other magnets' are untested."}, "notes": ["The slab was started in the crystal's magnetic order, and no other was tried at the face.", "Its f electrons can settle in other orbitals than the crystal's, which isn't checked directly. In our tests that moved a metal's surface energy by about 0.1 J/m², and made an oxide's far too high.", "The surface stress is rough: in our test on one face of a metal, it went from 0.8 to 1.9 N/m with the mesh and the thickness.", "The moments are sizes, for each element's outermost atoms, however deep those lie. Each is within a sphere whose radius is about 0.4 of its atom's shortest bond, so a change in that bond at the face changes the value by that alone.", "The cut breaks 21.5 Pu–Ru (2.82 to 3.24 Å), 17.2 Pu–B (2.65 to 2.92 Å), 12.9 Pu–Pu (3.13 to 3.36 Å), 8.6 Ru–B (2.25 Å) and 4.3 Ru–Ru (3.01 Å) bonds per nm², for the two new faces together.", "The slab is bare and stoichiometric. A learned potential (PET-OMat) chose its cut and starting positions, from which r²SCAN relaxed it. A reconstruction may have been missed, and no other thickness was tried.", "The values leave out spin–orbit coupling.", "The remaining notes are on the crystal's structure and ground state.", "A partly filled 5f shell has several states in r²SCAN, and a calculation can end in one that is up to 0.1 eV per atom above the lowest, with another gap and another ranking of the magnetic orders. In our tests, r²SCAN's volumes for metals with moments on plutonium ran from 6% too small to 10% too large.", "The ground state's moments on plutonium are the spins alone, without the orbital moments that spin–orbit coupling brings. The real moments on plutonium, and their order, may be quite different, and in many such metals they vanish.", "DFT can miss strong correlation in the 5f bands of plutonium, so the real states at the Fermi level may be quite different.", "r²SCAN can give a metal moments that are too large, or that the real one lacks, and can choose the wrong order."], "caution": "Some of these results are doubtful; see the notes after them.", "values": {"surface_energy_J_per_m2": 1.88, "work_function_eV": 2.64, "tensile_surface_stress_averaged_over_directions_N_per_m": 2.9, "outer_atoms_move_out_from_slab_middle_A": {"Ru": -0.26}, "moment_within_spheres_of_topmost_atoms_μB": {"Pu": 4.77}, "their_moment_within_spheres_in_the_crystal_μB": {"Pu": 4.2}}, "structure": {"cell": {"a": 5.786, "b": 5.368, "c": 6.436}, "sites": [["Pu", "4c", 0.0021, 0.25, 0.1567], ["Ru", "4c", 0.3075, 0.25, 0.815], ["B", "8d", 0.1263, 0.0885, 0.5365]], "relaxed_in": "r²SCAN", "starting_structure": "a calculated one from the Materials Project", "slab": {"atoms": 48, "thickness_A": 12.9, "surface_cell": {"a": 5.37, "b": 8.65, "gamma": 90.0}}}, "ground_state": {"method": "r²SCAN", "program": "dft", "energy_above_hull_meV_per_atom": 0, "magnetic_order": "ferromagnetic"}, "notes_on_the_results": {"notes": ["The final run leaves forces of up to 0.25 eV/Å, so the slab isn't fully relaxed.", "The final run lies 0.03 J/m² above the end of the relaxation, so it may be in another state of its spins or orbitals, in which the atoms weren't relaxed."]}, "run_times": {"this_property": ["The learned potential PET-OMat, first guess at the structure, which DFT may not use (16 atoms): 9 s on 4 vCPUs (AMD EPYC).", "The learned potential PET-OMat, screening and relaxations of candidate slabs, 3 runs (at most 96 atoms): from 50 s (1 face) to 3.0 min (13 faces) on 16 vCPUs (AMD EPYC), summing to 4.7 min.", "r²SCAN relaxation in a fixed cell, 3 runs (spin-polarised, cell with vacuum): from 14 min (32 atoms, 49 k-points, 6 steps) to 22 min (32 atoms, 42 k-points, 9 steps) on 16 vCPUs (AMD EPYC), summing to 55 min.", "r²SCAN single point, 6 runs (spin-polarised): from 2.6 min (16 atoms, 1,188 k-points) to 17 min (48 atoms, 77 k-points, cell with vacuum) on 16 vCPUs (AMD EPYC), summing to 49 min.", "Together these used 29 vCPU-hours.", "These runs were for 3 cuts of its faces together."]}}